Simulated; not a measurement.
{"formula": "Sc2Ge2O7", "space_group": "Fd-3m", "property": "infrared spectrum", "method": {"name": "r²SCAN, from the harmonic vibrations at Γ and the Born charges", "program": "dft", "known_error": "In our tests of r²SCAN on 200 measured infrared and Raman lines of 41 crystals, half of the frequencies were within 1.6% and nine in ten within 7%, soft ones worst, but no intensity was compared with a measurement."}, "notes": ["By symmetry, the optical modes are A1g + Eg + 4T2g, seen in Raman spectra alone; 7T1u, seen in infrared spectra alone; and 3A2u + 3Eu + 2T1g + 4T2u, seen in neither.", "Only a few kinds of bond are examined in naming a mode's motion, so it may also stretch others.", "The lines are at their harmonic, transverse frequencies, and a negative one is imaginary. Stability away from Γ wasn't calculated. Intensities are areas, averaged over directions and for a mole of the formula as it's written. A relative one has the largest as 100, and is null where symmetry forbids the line. Only the main shares of the kinetic energy are given.", "The remaining notes are on the crystal's structure and ground state.", "The gap in r²SCAN is typically 20 to 30% too narrow, by our tests."], "caution": "Some of these results are doubtful; see the notes after them.", "structure": {"origin_choice": 2, "cell": {"a": 9.607}, "sites": [["Sc", "16c", 0, 0, 0], ["Ge", "16d", 0.5, 0.5, 0.5], ["O", "8a", 0.125, 0.125, 0.125], ["O", "48f", 0.4181, 0.125, 0.125]], "relaxed_in": "r²SCAN", "starting_structure": "a calculated one from the Materials Project"}, "values": {"infrared_active_lines": 7, "strongest_line_cm-1": null, "as_calculated_for_the_unstable_structure": {"strongest_line_cm-1": 388, "its_intensity_km_per_mol": 2611, "total_intensity_km_per_mol": 10365, "highest_polar_longitudinal_frequency_cm-1": 776, "lines": [{"frequency_cm-1": -23, "symmetry": "T2u", "relative_intensity": null, "raman_active": false, "kinetic_energy": "Sc 97%"}, {"frequency_cm-1": 135, "symmetry": "T1u", "relative_intensity": 65, "raman_active": false, "kinetic_energy": "Sc 61%, Ge 24%, O 15%"}, {"frequency_cm-1": 160, "symmetry": "Eu", "relative_intensity": null, "raman_active": false, "kinetic_energy": "Sc 71%, Ge 27%"}, {"frequency_cm-1": 221, "symmetry": "T2u", "relative_intensity": null, "raman_active": false, "kinetic_energy": "Ge 87%"}, {"frequency_cm-1": 236, "symmetry": "T1u", "relative_intensity": 20, "raman_active": false, "kinetic_energy": "Sc 71%"}, {"frequency_cm-1": 253, "symmetry": "Eu", "relative_intensity": null, "raman_active": false, "kinetic_energy": "O 60%, Ge 24%, Sc 17%"}, {"frequency_cm-1": 261, "symmetry": "T1g", "relative_intensity": null, "raman_active": false, "kinetic_energy": "O 100%"}, {"frequency_cm-1": 278, "symmetry": "T1u", "relative_intensity": 62, "raman_active": false, "kinetic_energy": "Ge 58%, O 37%"}, {"frequency_cm-1": 335, "symmetry": "T2g", "relative_intensity": null, "raman_active": true, "kinetic_energy": "O 100%"}, {"frequency_cm-1": 347, "symmetry": "A2u", "relative_intensity": null, "raman_active": false, "kinetic_energy": "Ge 89%"}, {"frequency_cm-1": 356, "symmetry": "T2u", "relative_intensity": null, "raman_active": false, "kinetic_energy": "O 89%"}, {"frequency_cm-1": 388, "symmetry": "Eg", "relative_intensity": null, "raman_active": true, "kinetic_energy": "O 100%"}, {"frequency_cm-1": 388, "symmetry": "T1u", "relative_intensity": 100, "raman_active": false, "kinetic_energy": "O 88%"}, {"frequency_cm-1": 421, "symmetry": "T1u", "relative_intensity": 82, "raman_active": false, "kinetic_energy": "O 53%, Ge 28%, Sc 20%"}, {"frequency_cm-1": 464, "symmetry": "T2g", "relative_intensity": null, "raman_active": true, "kinetic_energy": "O 100%"}, {"frequency_cm-1": 481, "symmetry": "A2u", "relative_intensity": null, "raman_active": false, "kinetic_energy": "Sc 82%"}, {"frequency_cm-1": 490, "symmetry": "T1u", "relative_intensity": 25, "raman_active": false, "kinetic_energy": "O 67%, Ge 28%", "motion": "stretches Ge–O"}, {"frequency_cm-1": 504, "symmetry": "Eu", "relative_intensity": null, "raman_active": false, "kinetic_energy": "Ge 49%, O 39%", "motion": "stretches Ge–O"}, {"frequency_cm-1": 570, "symmetry": "A2u", "relative_intensity": null, "raman_active": false, "kinetic_energy": "O 84%"}, {"frequency_cm-1": 570, "symmetry": "A1g", "relative_intensity": null, "raman_active": true, "kinetic_energy": "O 100%"}, {"frequency_cm-1": 590, "symmetry": "T2g", "relative_intensity": null, "raman_active": true, "kinetic_energy": "O 100%"}, {"frequency_cm-1": 607, "symmetry": "T1g", "relative_intensity": null, "raman_active": false, "kinetic_energy": "O 100%", "motion": "stretches Ge–O"}, {"frequency_cm-1": 694, "symmetry": "T1u", "relative_intensity": 43, "raman_active": false, "kinetic_energy": "O 93%", "motion": "stretches Ge–O"}, {"frequency_cm-1": 806, "symmetry": "T2u", "relative_intensity": null, "raman_active": false, "kinetic_energy": "O 96%", "motion": "stretches Ge–O"}, {"frequency_cm-1": 841, "symmetry": "T2g", "relative_intensity": null, "raman_active": true, "kinetic_energy": "O 100%", "motion": "stretches Ge–O"}]}}, "ground_state": {"method": "r²SCAN", "program": "dft", "energy_above_hull_meV_per_atom": 0, "magnetic_order": "none"}, "notes_on_the_results": {"notes": ["The second strongest line, at 421 cm⁻¹, is 82% as strong as the strongest, so a small error could make them change places. No line or strength counts as a value, since the structure is unstable.", "The Born charges, as means over directions and each element's atoms, are 3.96 for Sc, 4.14 for Ge and −2.31 for O. A flat surface's strongest phonon polariton, at which the permittivity is −1, lies at 750 cm⁻¹.", "An imaginary frequency means that in r²SCAN the crystal would distort along that vibration. Moving the atoms along the vibration at 23i cm⁻¹ would lower the space group to I-42d, R32 or Ima2, or further, depending on how its components are combined."]}, "run_times": {"this_property": ["r²SCAN DFPT Γ-point phonons, permittivity and Born charges with their ground state (22 atoms, 4×4×4 k-mesh, further k-points of its own for the field's response): 1.7 min on 4 vCPUs (AMD EPYC 9R45)."]}}